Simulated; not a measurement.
{"step": "CH3NCH* → CH2NCH* + H*", "face": "η₂-CuAl(001)", "about": "Part of a network of reactions for the thermal atomic layer deposition of CuAl on itself. The slab was cut from the crystal at rev-vdW-DF2's lattice (a = 12.064, b = 4.085, c = 6.914 Å), and is 11.3 Å thick, with its lowest 70% of atoms held and Al and Cu outermost. That cell is monoclinic, with β = 124.9°. In rev-vdW-DF2 it had the lowest surface energy of 43 endings of 6 low-index faces that aren't polar, each in its smallest cell, at chemical potentials midway between those of the film's equilibria with its two neighbouring solids. In rev-vdW-DF2's tests of this slab with Cl, CO and an adatom, a finer k-mesh than the energies' moved an energy of adsorption by up to 0.02 eV (1.6%), a wider cell (where the site was the same) by 0.01 eV (1.1%), and more held layers by 0.05 eV (3.6%), where the percentages are of those energies' mean size. The film is taken to be this form of the crystal, though it may grow in another, or be amorphous.", "method": "Plane-wave PAW DFT in our DFT code. rev-vdW-DF2 made the structures and vibrations, from starts that learned potentials proposed, and r²SCAN+rVV10, optB88-vdW and RPBE are single points on those structures. optB88-vdW is close kin to rev-vdW-DF2, so their agreement shows little, and RPBE has no dispersion, so it binds large fragments too weakly. A star marks what is adsorbed. Each fragment is alone in its cell on a clean face, where a film that grows is crowded and rough. Energies are electronic, with no zero-point energy unless they say so. The slab is Al60Cu55, with its lowest 80 atoms held, in a cell of 1.23 nm² by 27.5 Å, with a dipole correction. Its k-mesh is 2×2 shifted for structures and 3×3 shifted for energies, which are extrapolated from a Gaussian smearing of 0.2 eV. Each energy had a search for lower electronic states. rev-vdW-DF2's also tested for a magnet, and the other methods have spin only where it found one. Wavenumbers are with the slab held still, so by the reduced mass the stretch of a bond to one of its atoms is too low, by up to about half where that atom is much the lighter. Reactants and products are each at their lowest found, and apart, from runs that aren't among those timed here. Atoms count as bonded within 1.22 times the sum of their covalent radii plus 0.1 Å, and hollows of different stacking aren't told apart.", "search": "The learned potential PET-MAD began 18 scans and 40 guesses with the bonds half made, and refined the lowest, which it also tried at 24 other places. Another learned potential climbed from 32 copies of the lowest tops. DFT tried 2 of the lowest paths, and a lower one may exist. Moves between sites and conformers are taken to be faster than the step. One calculator jumped between all these structures, which is the likely cause of any warning on its trajectory's energy.", "known_errors": ["Against 15 barriers of small molecules on Ru, Rh, Ir and NiAl, derived from measurements (three are those of functionals that match molecular beams, one of them RPBE), the mean absolute error was 0.41 eV (46% of the mean size) in rev-vdW-DF2, 0.50 (55%) in r²SCAN+rVV10, 0.35 (39%) in optB88-vdW and 0.16 (18%) in RPBE. On average rev-vdW-DF2 put the 7 from the gas 0.56 eV (77%) too low, the 5 splittings on the surface 0.29 eV (31%) too low and the 3 recombinations 0.28 eV (22%) too high. In rev-vdW-DF2, 29 differences between them of over 0.2 eV (0.87 on average) were 58% off, and 86% had the right sign. So rev-vdW-DF2 missed our pass mark (0.2 eV and 25%, with differences under 50% off and 85% right in sign). RPBE met it. Trends between faces are barely tested. No measured case had a halogen, a precursor or a large ligand, or was on Mo or a silicide.", "A random 162 steps were searched again on PET-MAD alone, about three times as hard and from another seed. In rev-vdW-DF2 its top was over 0.1 eV lower (about 14% of a typical barrier) in 24, and that much higher in 11. Only 10 of the lower ones were converged saddles that lead to the products, and those were at most 0.5 eV lower.", "As a test of the program alone, VASP made r²SCAN+rVV10 single points on the same structures for 1099 steps of smaller fragments without spin. Its barriers differed from our DFT code's by a mean 0.004 eV (0.6% of their mean size), and by at most 0.03."], "outcome": "The top is a saddle that was converged on DFT's forces, with a negative curvature along its mode. DFT relaxations from its two sides gave the structures before and after it. Those could stop at 0.05 eV/Å, so either may be a shelf and no true minimum.", "top_above_the_reactants_eV": {"rev-vdW-DF2": 1.12, "r²SCAN+rVV10": 1.23, "optB88-vdW": 1.09, "RPBE": 1.32, "range": "0.23 eV, 19% of their mean size (0.14 eV without RPBE)"}, "reaction_energy_eV": {"rev-vdW-DF2": 0.38, "r²SCAN+rVV10": 0.52, "optB88-vdW": 0.3, "RPBE": 0.58, "range": "0.28 eV, 63% of their mean size (0.22 eV without RPBE)", "signs": "agree"}, "rates": {"about": "By transition-state theory, at kT/h over the highest in free energy of the top and the two sides, with no tunnelling, diffusion or count of equivalent paths. Where two fragments meet, a constant is per site, and is to be multiplied by both coverages. The adsorbate's atoms vibrate harmonically on a rigid slab, with imaginary modes and those under 50 cm⁻¹ raised to that, which understates the entropy of what is loosely bound.", "°C": [200, 300, 400], "forward": {"rev-vdW-DF2_zero_point_change_to_the_top_eV": -0.17, "rev-vdW-DF2_prefactor_over_the_top_at_300_°C_per_s": "1.3e+12", "log10_rate_constant_per_s": {"rev-vdW-DF2": [1.9, 3.7, 5.0], "r²SCAN+rVV10": [0.8, 2.8, 4.2], "optB88-vdW": [2.2, 4.0, 5.2], "RPBE": [-0.2, 2.0, 3.5], "range": [2.4, 2.0, 1.7], "range_without_RPBE": [1.4, 1.2, 1.0]}}, "backward": {"rev-vdW-DF2_zero_point_change_to_the_top_eV": -0.02, "rev-vdW-DF2_prefactor_over_the_top_at_300_°C_per_s": "1.1e+13", "log10_rate_constant_per_s": {"rev-vdW-DF2": [5.4, 6.8, 7.7], "r²SCAN+rVV10": [5.7, 7.0, 7.9], "optB88-vdW": [4.8, 6.3, 7.3], "RPBE": [5.3, 6.7, 7.7], "range": [0.9, 0.7, 0.6], "range_without_RPBE": [0.9, 0.7, 0.6]}}}, "in_rev-vdW-DF2": {"apart": {"CH3NCH*": "C to 1 Al; N to 1 Al", "CH2NCH*": "C to 1 Al (×2); N to 1 Al", "H*": "H to 1 Al"}, "along_the_path": {"before": {"eV_against_the_top_on_the_structures_mesh": -1.11, "parting_C4–H5_Å": 1.1, "bonded": "C to 1 Al; N to 1 Al"}, "top": {"eV_against_the_top_on_the_structures_mesh": 0.0, "parting_C4–H5_Å": 2.05, "bonded": "C to 1 Al; N to 1 Al; H to 1 Al"}, "after": {"eV_against_the_top_on_the_structures_mesh": -0.01, "parting_C4–H5_Å": 2.45, "bonded": "C to 1 Al; N to 1 Al; H to 1 Al"}}, "at_the_top": {"bonds_to_the_slab_Å": {"C1–Al(s)": [1.94], "N3–Al(s)": [1.99], "H5–Al(s)": [1.65]}, "own_bonds_Å": {"C1–H2": 1.1, "C1–N3": 1.38, "N3–C4": 1.32, "C4–H6": 1.09, "C4–H7": 1.09}, "bader_charge_e": -1.76, "bader_charges_e": {"C1": -0.35, "H2": 0.01, "N3": -1.44, "C4": 0.52, "H5": -0.61, "H6": 0.05, "H7": 0.05}, "work_function_eV": {"clean": 4.09, "with_it": 3.96}, "largest_move_of_a_slab_atom_Å": 0.43, "wavenumbers_cm-1": "145i 111 200 278 323 380 501 568 659 675 736 855 1053 1181 1271 1347 1473 1525 2947 3021 3129", "structure_Å": "C1 0.00 0.00 1.61; H2 -0.24 -0.60 2.50; N3 1.23 0.63 1.70; C4 2.09 0.32 2.66; H5 2.66 -1.42 1.75; H6 3.05 0.84 2.70; H7 1.78 -0.31 3.49; Al(s) -1.27 0.21 0.16; Al(s) 1.95 1.60 0.12; Al(s) 2.36 -1.98 0.23"}}, "run_times": ["a search for a fragment's poses with the learned potential PET-MAD (122 atoms): 1,188 s on 16 vCPUs (Intel Xeon).", "a search for a step's saddles with the learned potential PET-MAD (122 atoms): 2,233 s on 16 vCPUs (Intel Xeon).", "rev-vdW-DF2 search for a saddle and its ends in our DFT code, with the learned potential PET-MAD choosing the steps (122 atoms): 1,338 s on 16 vCPUs (Intel Xeon).", "rev-vdW-DF2 relaxation of a slab in our DFT code (115 atoms): 109 s on 16 vCPUs (Intel Xeon).", "rev-vdW-DF2 single point on a slab in our DFT code, with a search for lower electronic states, 3 runs (115 to 122 atoms): 61 to 696 s each on 16 vCPUs (AMD EPYC, Intel Xeon).", "r²SCAN+rVV10 single point on a slab in our DFT code, with a search for lower electronic states, 2 runs (115 to 122 atoms): 171 to 215 s each on 16 vCPUs (AMD EPYC).", "optB88-vdW single point on a slab in our DFT code, with a search for lower electronic states, 2 runs (115 to 122 atoms): 74 to 266 s each on 16 vCPUs (AMD EPYC, Intel Xeon).", "RPBE single point on a slab in our DFT code, with a search for lower electronic states, 2 runs (115 to 122 atoms): 43 to 101 s each on 16 vCPUs (AMD EPYC).", "searches for saddles and their ends with a learned potential, and not DFT (122 atoms): 27 s on one shared H100.", "rev-vdW-DF2 force constants of an adsorbate by finite differences in our DFT code, 2 runs (122 atoms): 436 to 591 s each on 16 vCPUs (AMD EPYC)."]}